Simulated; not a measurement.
{"material": "amorphous B₀.₆Lu₀.₄O₁.₅ on GaN", "family": "amorphous insulators on GaN and silicon carbide", "design": {"channel": "GaN", "host": "B", "guest": "Lu", "share": 0.4, "nitrogen": 0}, "what": "one cell of amorphous B₀.₆Lu₀.₄O₁.₅", "formula": "Lu19B29O72", "method": "Quenched from the melt with the learned potential PET-MAD, which also gave the vibrations, and relaxed with its cell in r²SCAN (our DFT code). The gap with vibrations is from one snapshot, so its difference from the gap at rest is noisy. A gap is at Γ. It passes over one filled level for every 20 anions, and up to as many empty ones that are spread over fewer than ten atoms. The optical permittivity is from r²SCAN in VASP.", "check_against_measurements": {"summary": "Barriers for holes were compared with 18 photoemission values from three groups, mostly of simple oxides on GaN. A change of insulator within one group's values was 0.63 eV off, against 1.03 eV for predicting no change, but among the metal oxides alone it was hardly better than predicting no change. Barriers for electrons failed the same check (1.6 eV off, no better than no change), and oxynitrides, the interface's own dipole and the other properties are unchecked.", "properties": {"barrier for holes": {"bar": "missed, with an error in a change of 0.63 eV, where 0.5 was allowed and predicting no change gives 1.03", "least_change_taken_as_resolved": "0.65 eV"}}, "failed": {"barrier for electrons": "an error in a change of 1.63 eV, against a bar of 0.50 and 1.60 for predicting no change"}}, "known_limit": "Against 12 measured cases on GaN and SiC, ten of this method's conduction edges were within about 0.8 eV, as often high as low. MgO's was about 3 eV too low, and that of an oxide of Al and Ti 1.5 eV too high. So a change in the barrier for electrons between insulators was no better than predicting none.", "caveats": ["By our own rule, a cell is partly crystallised if its cations' strongest Bragg peak is over half a perfect crystal's. Glassy ones have 0.15 to 0.4 of it, and some lie between.", "The hybrid's gaps of these glasses can miss those of real films by about 2 eV either way. Silica's is 9.9 eV against a measured 8.9 (Afanas'ev and Stesmans, 2000), and MgO's barriers on GaN are 2.3 eV for holes and 0.1 for electrons, against a measured 1.2 and 2.8 (Supardan and colleagues, 2019)."], "quench_ps": 14.4, "partly_crystallised": false, "density_g_cm3": 5.382, "optical_permittivity_zz": 2.831, "gap_ev": {"r2scan": 4.995, "hse06": 6.199, "dielectric_dependent_pbe0": 7.971, "dielectric_dependent_pbe0_with_vibrations": 7.652}, "cations": {"B": {"anions_around": 3.103, "median_bond_angstrom": 1.377}, "Lu": {"anions_around": 7.053, "median_bond_angstrom": 2.292}}, "largest_force_left_ev_angstrom": 0.048, "structure_from_learned_potential": {"lattice_angstrom": [[11.399, 0.0, 0.0], [0.0, 11.399, 0.0], [0.0, 0.0, 11.399]], "sites_fractional": [["B", 0.0263, 0.7428, 0.0763], ["O", 0.9007, 0.5389, 0.1675], ["B", 0.3676, 0.6261, 0.221], ["O", 0.6732, 0.9147, 0.2711], ["O", 0.4474, 0.7078, 0.1989], ["O", 0.084, 0.4407, 0.133], ["O", 0.8011, 0.2298, 0.3021], ["B", 0.0113, 0.5315, 0.1234], ["O", 0.8399, 0.6145, 0.6742], ["B", 0.7837, 0.6609, 0.772], ["O", 0.4792, 0.8521, 0.4159], ["Lu", 0.2205, 0.5471, 0.9838], ["O", 0.484, 0.7616, 0.8815], ["O", 0.3881, 0.5455, 0.3202], ["Lu", 0.2652, 0.1479, 0.3613], ["O", 0.7071, 0.4058, 0.5801], ["O", 0.6631, 0.6711, 0.7715], ["O", 0.3077, 0.0326, 0.6598], ["O", 0.9525, 0.0435, 0.5319], ["O", 0.4185, 0.4826, 0.5113], ["O", 0.6337, 0.2539, 0.6959], ["O", 0.1845, 0.0116, 0.1017], ["O", 0.9394, 0.9977, 0.0199], ["O", 0.702, 0.7819, 0.4784], ["O", 0.9195, 0.7694, 0.0083], ["B", 0.0632, 0.43, 0.5019], ["Lu", 0.0205, 0.1233, 0.1775], ["O", 0.8521, 0.6099, 0.8806], ["B", 0.382, 0.1165, 0.6108], ["B", 0.9691, 0.7183, 0.4519], ["Lu", 0.5218, 0.3131, 0.5517], ["Lu", 0.6337, 0.8643, 0.8201], ["Lu", 0.2305, 0.4182, 0.2556], ["O", 0.9992, 0.3501, 0.8889], ["O", 0.6508, 0.5572, 0.0051], ["O", 0.6757, 0.1954, 0.9434], ["B", 0.1891, 0.0452, 0.6445], ["Lu", 0.5265, 0.5662, 0.8685], ["O", 0.4282, 0.1037, 0.5013], ["O", 0.4943, 0.4658, 0.6988], ["O", 0.4744, 0.3676, 0.9226], ["B", 0.1646, 0.8992, 0.1356], ["B", 0.1209, 0.7141, 0.7721], ["O", 0.2045, 0.3491, 0.9345], ["Lu", 0.7478, 0.5825, 0.5184], ["O", 0.9061, 0.62, 0.4365], ["O", 0.7081, 0.0956, 0.4354], ["O", 0.4052, 0.5342, 0.0075], ["B", 0.048, 0.0886, 0.4776], ["O", 0.0745, 0.7397, 0.3896], ["B", 0.0987, 0.2961, 0.9304], ["O", 0.6649, 0.1875, 0.1555], ["O", 0.0589, 0.8111, 0.8124], ["O", 0.8313, 0.7892, 0.8147], ["B", 0.7091, 0.1997, 0.3779], ["B", 0.6635, 0.8383, 0.5765], ["B", 0.4617, 0.5451, 0.4143], ["Lu", 0.1309, 0.9719, 0.9099], ["B", 0.7808, 0.2187, 0.1835], ["B", 0.3866, 0.0008, 0.8681], ["O", 0.7675, 0.7053, 0.2074], ["O", 0.7443, 0.9391, 0.9694], ["B", 0.4431, 0.4188, 0.0335], ["B", 0.7961, 0.5904, 0.1907], ["B", 0.4184, 0.5196, 0.6294], ["O", 0.8076, 0.3498, 0.762], ["O", 0.1223, 0.4344, 0.41], ["O", 0.867, 0.2241, 0.1031], ["O", 0.5485, 0.4157, 0.1177], ["O", 0.0874, 0.1799, 0.9703], ["O", 0.2624, 0.5969, 0.1738], ["O", 0.7022, 0.5132, 0.2051], ["O", 0.4141, 0.0972, 0.2573], ["O", 0.1694, 0.863, 0.2503], ["O", 0.0566, 0.6239, 0.0549], ["O", 0.1849, 0.2257, 0.2066], ["O", 0.5696, 0.593, 0.4219], ["O", 0.3364, 0.5974, 0.6686], ["Lu", 0.8281, 0.9477, 0.4197], ["B", 0.3661, 0.7802, 0.8918], ["O", 0.4049, 0.2172, 0.6706], ["Lu", 0.8575, 0.2234, 0.9003], ["Lu", 0.9563, 0.4874, 0.7646], ["Lu", 0.4864, 0.2726, 0.2318], ["O", 0.323, 0.8978, 0.8896], ["O", 0.7329, 0.9062, 0.6446], ["Lu", 0.8203, 0.8792, 0.1437], ["Lu", 0.506, 0.211, 0.8375], ["O", 0.2849, 0.6976, 0.8954], ["O", 0.9119, 0.9847, 0.2622], ["O", 0.3509, 0.77, 0.553], ["O", 0.5445, 0.8304, 0.6125], ["O", 0.6081, 0.2654, 0.3834], ["O", 0.0088, 0.4189, 0.5971], ["O", 0.8707, 0.0413, 0.8297], ["O", 0.1225, 0.8259, 0.0477], ["O", 0.3206, 0.0983, 0.8898], ["B", 0.8801, 0.7238, 0.9067], ["B", 0.7199, 0.3379, 0.6806], ["O", 0.1865, 0.7416, 0.6704], ["O", 0.4948, 0.171, 0.0432], ["Lu", 0.5389, 0.02, 0.3641], ["O", 0.5007, 0.0059, 0.8338], ["B", 0.6122, 0.1816, 0.0427], ["O", 0.0996, 0.6006, 0.8053], ["B", 0.2904, 0.7022, 0.6312], ["B", 0.4566, 0.8169, 0.5271], ["Lu", 0.9397, 0.9099, 0.6859], ["B", 0.0806, 0.7854, 0.2816], ["O", 0.9948, 0.7634, 0.1983], ["O", 0.3555, 0.3065, 0.3636], ["O", 0.3567, 0.3578, 0.1124], ["O", 0.1075, 0.0161, 0.7238], ["O", 0.0627, 0.1281, 0.3672], ["B", 0.635, 0.4983, 0.1038], ["Lu", 0.5982, 0.7423, 0.2972], ["O", 0.1594, 0.0939, 0.536], ["Lu", 0.2792, 0.2002, 0.0445], ["B", 0.8503, 0.989, 0.9382], ["O", 0.9363, 0.8116, 0.5222]]}, "structure_after_r2scan": {"lattice_angstrom": [[11.202, -0.073, -0.061], [-0.073, 11.454, 0.094], [-0.061, 0.094, 11.52]], "sites_fractional": [["B", 0.0229, 0.7468, 0.0786], ["O", 0.9015, 0.5424, 0.1795], ["B", 0.361, 0.6263, 0.2233], ["O", 0.6651, 0.9138, 0.2664], ["O", 0.4465, 0.7033, 0.1982], ["O", 0.0798, 0.4426, 0.1282], ["O", 0.8083, 0.2289, 0.3007], ["B", 0.0086, 0.5357, 0.1265], ["O", 0.8344, 0.614, 0.676], ["B", 0.781, 0.6619, 0.7731], ["O", 0.4724, 0.8521, 0.4124], ["Lu", 0.2069, 0.5368, 0.9819], ["O", 0.4661, 0.7607, 0.8738], ["O", 0.3703, 0.5556, 0.3313], ["Lu", 0.2679, 0.1568, 0.3643], ["O", 0.7163, 0.3999, 0.5762], ["O", 0.6577, 0.6728, 0.772], ["O", 0.3148, 0.0266, 0.6577], ["O", 0.9543, 0.0386, 0.5326], ["O", 0.4025, 0.489, 0.5208], ["O", 0.637, 0.2472, 0.6888], ["O", 0.1851, 0.0157, 0.0996], ["O", 0.9292, 0.0018, 0.0288], ["O", 0.6989, 0.7807, 0.4795], ["O", 0.9134, 0.7701, 0.0094], ["B", 0.0697, 0.4262, 0.5008], ["Lu", 0.0183, 0.1191, 0.184], ["O", 0.8514, 0.6083, 0.8813], ["B", 0.3866, 0.1128, 0.6058], ["B", 0.972, 0.7181, 0.4533], ["Lu", 0.5236, 0.3157, 0.5451], ["Lu", 0.6271, 0.8624, 0.8157], ["Lu", 0.2281, 0.4169, 0.2514], ["O", 0.0016, 0.3563, 0.8924], ["O", 0.6447, 0.5763, 0.0045], ["O", 0.6814, 0.194, 0.9426], ["B", 0.1942, 0.0427, 0.6447], ["Lu", 0.5208, 0.5653, 0.861], ["O", 0.4291, 0.1017, 0.4957], ["O", 0.508, 0.4555, 0.6927], ["O", 0.4771, 0.3708, 0.9192], ["B", 0.1655, 0.903, 0.1344], ["B", 0.1487, 0.7124, 0.8015], ["O", 0.2091, 0.3409, 0.937], ["Lu", 0.7482, 0.5797, 0.5193], ["O", 0.9098, 0.618, 0.4393], ["O", 0.708, 0.0919, 0.4282], ["O", 0.3936, 0.5341, 0.994], ["B", 0.0507, 0.0859, 0.4799], ["O", 0.0754, 0.7458, 0.3887], ["B", 0.0997, 0.2937, 0.9272], ["O", 0.6679, 0.1991, 0.1531], ["O", 0.0657, 0.8075, 0.8194], ["O", 0.831, 0.7855, 0.8132], ["B", 0.714, 0.1987, 0.375], ["B", 0.6597, 0.8367, 0.5759], ["B", 0.4476, 0.5487, 0.4229], ["Lu", 0.1178, 0.977, 0.9097], ["B", 0.787, 0.2239, 0.1829], ["B", 0.3842, 0.0067, 0.8649], ["O", 0.7686, 0.7069, 0.2218], ["O", 0.7386, 0.9329, 0.9642], ["B", 0.4385, 0.422, 0.0269], ["B", 0.7957, 0.594, 0.1987], ["B", 0.4271, 0.5183, 0.636], ["O", 0.8182, 0.3377, 0.756], ["O", 0.1159, 0.41, 0.4041], ["O", 0.8747, 0.2282, 0.1046], ["O", 0.5438, 0.4266, 0.1107], ["O", 0.0783, 0.176, 0.9572], ["O", 0.2597, 0.5926, 0.1687], ["O", 0.6977, 0.5188, 0.2019], ["O", 0.4113, 0.1079, 0.2531], ["O", 0.1728, 0.8659, 0.248], ["O", 0.0535, 0.6289, 0.0596], ["O", 0.1829, 0.2269, 0.2065], ["O", 0.5624, 0.5882, 0.4264], ["O", 0.3664, 0.6042, 0.6914], ["Lu", 0.8279, 0.9436, 0.4229], ["B", 0.3502, 0.7887, 0.8851], ["O", 0.4077, 0.2143, 0.6621], ["Lu", 0.8703, 0.2156, 0.9031], ["Lu", 0.9579, 0.4896, 0.7638], ["Lu", 0.494, 0.2817, 0.2286], ["O", 0.3145, 0.906, 0.888], ["O", 0.7313, 0.9032, 0.6441], ["Lu", 0.8131, 0.878, 0.1457], ["Lu", 0.5079, 0.2144, 0.8335], ["O", 0.2573, 0.7105, 0.8888], ["O", 0.9085, 0.9798, 0.2656], ["O", 0.3493, 0.7512, 0.5444], ["O", 0.5383, 0.8297, 0.608], ["O", 0.6156, 0.2682, 0.3814], ["O", 0.0283, 0.4341, 0.601], ["O", 0.8839, 0.0278, 0.8324], ["O", 0.1193, 0.8315, 0.0488], ["O", 0.3239, 0.1065, 0.8861], ["B", 0.8794, 0.7217, 0.9075], ["B", 0.7281, 0.3285, 0.6753], ["O", 0.2009, 0.735, 0.6848], ["O", 0.4966, 0.1746, 0.041], ["Lu", 0.5352, 0.0196, 0.3567], ["O", 0.5005, 0.0081, 0.8324], ["B", 0.6161, 0.1856, 0.0406], ["O", 0.1041, 0.5942, 0.8179], ["B", 0.3021, 0.6976, 0.6418], ["B", 0.4508, 0.8116, 0.5215], ["Lu", 0.9466, 0.8988, 0.6882], ["B", 0.0808, 0.7897, 0.2806], ["O", 0.9927, 0.7674, 0.1986], ["O", 0.3652, 0.3143, 0.3628], ["O", 0.3551, 0.3578, 0.1098], ["O", 0.1118, 0.0123, 0.7224], ["O", 0.065, 0.1233, 0.3693], ["B", 0.6303, 0.5118, 0.0997], ["Lu", 0.5938, 0.7411, 0.302], ["O", 0.1635, 0.0966, 0.5388], ["Lu", 0.2854, 0.1932, 0.0494], ["B", 0.8476, 0.9832, 0.9395], ["O", 0.9387, 0.8069, 0.5252]]}, "run_times": ["r²SCAN and HSE06 on the channel's crystal in our DFT code (4 atoms): 11 s on 16 vCPUs (Intel Xeon).", "melt, quench and vibrations of the glass with PET-MAD, 6 runs (120 atoms): 993 to 2,973 s each on 4 vCPUs (AMD EPYC, Intel Xeon).", "r²SCAN relaxation of the glass in our DFT code, 6 runs (120 atoms): 394 to 1,759 s each on 16 vCPUs (Intel Xeon).", "levels of the glass in our DFT code, once with HSE06 and twice with dielectric-dependent PBE0, 6 runs (120 atoms): 572 to 1,559 s each on 16 vCPUs (Intel Xeon).", "melt and quench of the insulator on the channel with PET-MAD, 10 runs (302 atoms): 562 to 1,862 s each on 16 vCPUs (AMD EPYC, Intel Xeon).", "r²SCAN relaxation of the stack in our DFT code, 10 runs (392 atoms): 694 to 1,158 s each on 16 vCPUs (Intel Xeon)."]}